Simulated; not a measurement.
{"material": "amorphous SiO₂/largely crystalline HfO₂ with an oxide layer of 75% Ta and 25% Be", "family": "dipole layers between amorphous silica and largely crystalline hafnia", "design": {"dopant": "Ta", "codopant": "Be", "share": 25}, "added_cations_1e14_per_cm2": {"Be": 1.81, "Ta": 5.44}, "method": "Learned potentials made this structure. NEP89 quenched the two films, and PET-MAD relaxed them, and then, with every mass set to 25 u, melted the middle of the stack at 5000 K, held it at 3200 K for 4.5 ps, cooled it to 1400 K in 9 ps and then to 100 K, and relaxed it. r²SCAN at 500 eV (PAW, Γ point, dipole correction) then relaxed it for up to 12 steps, towards 0.12 eV/Å. Atoms tagged 0 stayed where the potentials put them, and those tagged 2 moved as one body. The undoped stacks' and crystalline oxides' values were calculated beforehand in the DFT code, with the same PAW files. A threshold shift is the vacuum step of a blank, which is the same stack with a layer of HfO₂, less this stack's.", "check_against_measurements": "This method missed its check: for six elements, differences between mean shifts were 0.32 V off, where 0.25 was allowed and predicting no change gives 0.44. That supports a large change's direction, and not its size. The other quantities are unchecked. No measured shift was compared for Be.", "limits": "There is no silicon channel, gate metal or fixed charge, and the layer was put at the interface by hand. The potentials have no explicit long-range electrostatics. PET-MAD's energies favour large dipoles more than r²SCAN's do, so it probably exaggerates differences between layers. The slab's free faces can set its gap. The melt's height is fixed by an assumed volume for each oxide, which the added thickness mostly repeats.", "note": "This is one small glass. Its step scatters from glass to glass by 0.6 to 1.2 V, depending on the layer, so only the mean of many is a prediction. A state's shares are as the DFT code divides it among the atoms, and another division would give other shares.", "zero_of_the_shifts": "The blank only adds HfO₂ to HfO₂, which should shift nothing, yet its vacuum step lies 0.26 ± 0.05 V from that of the stack with no layer, for an unknown cause. So the zero of these shifts is unsure by about that much, and those from the blank were mostly more negative than the measured ones. This layer's mean shift is negative from the blank and positive from the stack with no layer, so the calculation doesn't show which way it moves a threshold.", "threshold_shift_of_all_cells_V": {"mean": -0.051, "standard_error": 0.069, "cells": 128, "mean_from_the_stack_with_no_layer": 0.214}, "r2SCAN": {"vacuum_step_hafnia_less_silica_eV": -1.112, "slab_gap_eV": 3.6, "highest_filled_state_shares": {"O": 0.93, "Si": 0.0, "Hf": 0.05, "Ta": 0.02, "Be": 0.01}, "lowest_empty_state_shares": {"O": 0.35, "Si": 0.0, "Hf": 0.11, "Ta": 0.54, "Be": 0.0}, "threshold_shift_V": -0.515, "largest_force_left_eV_per_angstrom": 0.091, "dopants": {"Be": {"effective_coordination_number": 3.92, "oxygen_bond_angstrom": 1.667, "share_of_its_oxygens_on_Si": 0.0, "share_of_its_oxygens_on_Hf": 0.71}, "Ta": {"effective_coordination_number": 5.01, "oxygen_bond_angstrom": 1.953, "share_of_its_oxygens_on_Si": 0.15, "share_of_its_oxygens_on_Hf": 0.62}}, "Si_O_Si_bridges": 45, "oxygens_on_one_Si": 6, "O_O_bonds": 0}, "structure_from_the_learned_potentials": {"cell_angstrom": [10.5, 10.5, 29.0], "elements": "O O O Si O Si Si Si O O O O O O Si O Si Si O O O O O O Si O Si O O Si Si Si O Si O O O Si Si O O O O O O O O Si O O O Si O Si O O O O O O Si O Si O Si O Si O Si O Si O O O O O O O Hf O O O O O O Hf Hf Hf O Hf O Hf O O Hf O O O O O O O O O O Hf O O Hf O O O O Hf O Hf Hf O O O O Hf O Hf O O Hf O O O Hf Hf O O Hf Hf Hf Hf O Hf Hf O O Hf O O O O Ta O O O O Be O O Ta Ta O Ta O O Ta O Ta Be O O O", "tags": "1010001111111110011110001100010101011111001110111010111000000010011100001121121121221222111112221212112112221122111122222121122111112122222122211111111111111111111111111", "positions_angstrom": [[5.834, 7.361, 11.49], [4.009, 0.845, 5.77], [8.662, 0.567, 10.813], [4.506, 9.771, 5.885], [3.148, 3.468, 6.238], [2.521, 4.906, 6.834], [3.041, 4.854, 9.767], [8.998, 2.972, 9.247], [3.901, 10.244, 13.2], [8.486, 7.044, 11.827], [0.41, 1.243, 12.369], [7.321, 9.328, 12.099], [1.787, 5.352, 10.652], [10.219, 8.564, 13.102], [7.001, 2.656, 13.259], [4.399, 2.02, 8.13], [7.486, 9.611, 6.077], [4.135, 2.27, 9.725], [5.722, 1.672, 12.885], [4.09, 1.012, 10.767], [6.775, 7.252, 13.87], [7.993, 0.663, 5.936], [10.472, 0.589, 6.32], [8.596, 8.468, 5.662], [7.128, 7.739, 12.369], [6.747, 5.392, 10.052], [9.773, 7.464, 6.218], [3.448, 8.718, 5.174], [9.188, 4.302, 8.348], [4.248, 1.136, 12.404], [3.411, 1.947, 6.833], [6.589, 3.952, 10.743], [0.634, 7.739, 5.329], [1.435, 2.246, 13.154], [2.069, 1.305, 7.491], [3.037, 2.122, 12.854], [0.274, 6.173, 12.486], [7.645, 9.84, 10.581], [1.509, 5.206, 12.246], [7.606, 2.981, 10.015], [2.666, 6.396, 6.126], [0.243, 10.16, 8.716], [8.551, 8.846, 9.675], [2.83, 3.233, 9.848], [1.755, 9.598, 15.12], [9.349, 5.873, 6.146], [6.197, 9.886, 9.792], [10.055, 7.489, 11.914], [0.216, 7.977, 10.479], [8.902, 1.745, 8.214], [5.212, 3.25, 10.377], [9.834, 4.478, 6.859], [4.219, 5.731, 10.435], [9.514, 1.666, 11.638], [10.022, 2.721, 10.475], [1.863, 9.152, 7.014], [10.144, 7.732, 7.795], [6.03, 9.548, 5.304], [9.42, 3.087, 6.054], [0.948, 4.583, 7.008], [9.185, 1.55, 6.614], [3.348, 5.159, 8.192], [5.591, 6.511, 10.158], [7.209, 9.273, 7.64], [2.166, 7.961, 5.9], [8.472, 2.149, 12.785], [10.072, 8.692, 9.144], [6.744, 4.007, 12.358], [1.078, 0.036, 7.376], [4.611, 9.432, 7.483], [5.838, 8.989, 8.438], [5.655, 7.423, 8.826], [1.332, 6.964, 15.167], [8.658, 1.379, 16.633], [1.621, 4.435, 23.773], [3.081, 7.925, 19.986], [6.789, 8.109, 16.58], [4.06, 0.926, 23.823], [9.761, 0.917, 18.407], [8.3, 4.423, 20.344], [1.656, 2.688, 21.817], [3.864, 2.667, 17.923], [1.62, 0.934, 23.77], [6.873, 7.929, 23.774], [0.516, 0.972, 20.149], [5.498, 4.429, 22.3], [0.25, 4.431, 22.298], [8.166, 6.178, 23.398], [0.493, 4.384, 20.023], [7.302, 2.767, 19.732], [1.069, 2.155, 17.877], [1.959, 6.153, 19.645], [8.974, 5.799, 18.414], [4.063, 4.428, 23.824], [5.498, 0.927, 22.301], [9.311, 0.93, 23.826], [9.57, 7.334, 16.4], [1.658, 9.679, 21.816], [3.517, 6.207, 18.137], [9.314, 4.43, 23.824], [6.675, 3.615, 17.882], [0.538, 7.979, 20.201], [9.629, 2.682, 22.008], [0.517, 9.679, 18.173], [9.613, 4.197, 16.333], [8.164, 9.677, 23.399], [9.634, 9.683, 22.01], [4.381, 2.677, 22.01], [7.252, 9.62, 19.741], [3.064, 4.34, 19.717], [6.908, 6.18, 21.815], [9.632, 6.18, 22.004], [3.471, 9.59, 18.122], [4.7, 4.554, 18.376], [5.82, 7.918, 20.222], [10.489, 8.59, 15.035], [8.163, 2.679, 23.401], [4.383, 9.676, 22.008], [6.909, 9.674, 21.817], [6.872, 4.432, 23.771], [1.622, 7.928, 23.767], [2.277, 2.475, 16.338], [1.659, 6.176, 21.812], [9.901, 7.817, 18.398], [0.942, 6.612, 18.102], [4.383, 6.177, 22.008], [0.247, 0.933, 22.3], [8.29, 0.903, 19.869], [3.064, 0.943, 19.708], [5.734, 4.389, 20.125], [1.913, 9.654, 19.662], [1.937, 2.648, 19.708], [9.314, 7.928, 23.82], [9.054, 2.948, 18.565], [0.25, 7.929, 22.296], [5.501, 7.927, 22.301], [2.914, 6.177, 23.396], [2.913, 2.679, 23.399], [4.063, 7.927, 23.824], [7.328, 6.112, 19.732], [2.914, 9.676, 23.398], [6.906, 2.678, 21.818], [6.87, 0.928, 23.771], [4.586, 7.878, 18.633], [5.692, 1.094, 19.928], [1.263, 2.036, 14.738], [2.773, 5.621, 13.246], [5.984, 6.255, 18.207], [4.616, 0.76, 18.24], [7.141, 2.952, 14.843], [5.868, 9.566, 18.275], [8.339, 7.897, 19.829], [5.65, 9.974, 15.291], [9.533, 4.406, 19.278], [8.488, 9.692, 18.026], [7.65, 5.43, 16.027], [8.086, 3.212, 16.532], [2.9, 6.061, 15.084], [6.149, 1.171, 17.195], [7.209, 10.052, 16.372], [3.55, 0.836, 16.216], [1.045, 3.742, 12.704], [3.655, 9.759, 15.019], [8.662, 9.663, 15.272], [6.354, 6.621, 15.593], [9.155, 5.753, 16.706], [3.907, 7.865, 15.293], [2.503, 4.411, 15.956], [4.821, 5.531, 15.725]]}, "structure_after_r2SCAN": {"cell_angstrom": [10.5, 10.5, 29.0], "elements": "O O O Si O Si Si Si O O O O O O Si O Si Si O O O O O O Si O Si O O Si Si Si O Si O O O Si Si O O O O O O O O Si O O O Si O Si O O O O O O Si O Si O Si O Si O Si O Si O O O O O O O Hf O O O O O O Hf Hf Hf O Hf O Hf O O Hf O O O O O O O O O O Hf O O Hf O O O O Hf O Hf Hf O O O O Hf O Hf O O Hf O O O Hf Hf O O Hf Hf Hf Hf O Hf Hf O O Hf O O O O Ta O O O O Be O O Ta Ta O Ta O O Ta O Ta Be O O O", "tags": "1010001111111110011110001100010101011111001110111010111000000010011100001121121121221222111112221212112112221122111122222121122111112122222122211111111111111111111111111", "positions_angstrom": [[5.899, 7.375, 11.449], [4.009, 0.845, 5.77], [8.679, 0.596, 10.782], [4.506, 9.771, 5.885], [3.148, 3.468, 6.238], [2.521, 4.906, 6.834], [3.059, 4.888, 9.774], [8.972, 2.977, 9.232], [4.039, 10.251, 13.087], [8.519, 7.117, 11.941], [0.434, 1.3, 12.3], [7.322, 9.397, 12.079], [1.83, 5.454, 10.65], [10.34, 8.712, 13.002], [7.009, 2.767, 13.166], [4.399, 2.02, 8.13], [7.486, 9.611, 6.077], [4.115, 2.31, 9.703], [5.747, 1.775, 12.783], [4.1, 1.036, 10.711], [6.64, 7.441, 13.864], [7.993, 0.663, 5.936], [10.472, 0.589, 6.32], [8.596, 8.468, 5.662], [7.127, 7.818, 12.383], [6.777, 5.405, 9.948], [9.773, 7.464, 6.218], [3.448, 8.718, 5.174], [9.188, 4.302, 8.348], [4.298, 1.175, 12.331], [3.411, 1.947, 6.833], [6.586, 3.978, 10.649], [0.634, 7.739, 5.329], [1.463, 2.308, 13.065], [2.069, 1.305, 7.491], [3.065, 2.113, 12.823], [0.326, 6.254, 12.52], [7.651, 9.876, 10.558], [1.578, 5.316, 12.25], [7.547, 2.948, 9.933], [2.666, 6.396, 6.126], [0.243, 10.16, 8.716], [8.55, 8.854, 9.676], [2.806, 3.267, 9.849], [1.945, 9.83, 14.964], [9.349, 5.873, 6.146], [6.199, 9.906, 9.774], [10.093, 7.548, 11.92], [0.218, 7.962, 10.45], [8.902, 1.745, 8.214], [5.18, 3.312, 10.335], [9.834, 4.478, 6.859], [4.254, 5.746, 10.437], [9.513, 1.7, 11.616], [9.984, 2.786, 10.472], [1.863, 9.152, 7.014], [10.144, 7.732, 7.795], [6.03, 9.548, 5.304], [9.42, 3.087, 6.054], [0.948, 4.583, 7.008], [9.185, 1.55, 6.614], [3.348, 5.159, 8.192], [5.626, 6.513, 10.143], [7.209, 9.273, 7.64], [2.166, 7.961, 5.9], [8.474, 2.196, 12.755], [10.069, 8.694, 9.139], [6.782, 4.097, 12.247], [1.078, 0.036, 7.376], [4.611, 9.432, 7.483], [5.838, 8.989, 8.438], [5.655, 7.423, 8.826], [1.522, 7.294, 15.14], [8.716, 1.718, 16.381], [1.51, 4.799, 23.493], [2.956, 8.27, 19.702], [7.066, 8.491, 16.357], [3.949, 1.29, 23.542], [9.716, 1.258, 18.16], [8.205, 4.774, 20.088], [1.545, 3.052, 21.536], [3.953, 2.961, 17.605], [1.509, 1.299, 23.489], [6.762, 8.293, 23.493], [0.442, 1.3, 19.887], [5.387, 4.793, 22.019], [0.138, 4.796, 22.017], [8.055, 6.542, 23.117], [0.397, 4.74, 19.781], [7.222, 3.111, 19.463], [1.048, 2.449, 17.642], [1.895, 6.45, 19.38], [8.883, 6.147, 18.164], [3.952, 4.792, 23.543], [5.386, 1.291, 22.02], [9.2, 1.295, 23.545], [9.621, 7.623, 16.139], [1.547, 10.044, 21.535], [3.417, 6.552, 17.835], [9.202, 4.794, 23.543], [6.651, 4.028, 17.648], [0.413, 8.391, 19.925], [9.518, 3.047, 21.727], [0.476, 10.015, 17.852], [9.624, 4.547, 16.065], [8.053, 10.042, 23.118], [9.523, 10.047, 21.729], [4.27, 3.042, 21.73], [7.149, 9.976, 19.473], [2.976, 4.632, 19.325], [6.797, 6.544, 21.534], [9.521, 6.544, 21.724], [3.392, 9.959, 17.858], [4.643, 4.893, 17.964], [5.692, 8.24, 19.938], [10.612, 8.901, 14.911], [8.052, 3.044, 23.12], [4.272, 10.041, 21.727], [6.798, 10.038, 21.536], [6.761, 4.796, 23.49], [1.511, 8.293, 23.487], [2.305, 2.688, 16.156], [1.548, 6.541, 21.531], [9.801, 8.147, 18.176], [0.833, 6.905, 17.902], [4.272, 6.542, 21.727], [0.136, 1.297, 22.02], [8.211, 1.267, 19.608], [3.008, 1.312, 19.435], [5.628, 4.823, 19.802], [1.829, 10.014, 19.383], [1.854, 2.981, 19.478], [9.203, 8.292, 23.54], [9.003, 3.31, 18.31], [0.138, 8.293, 22.015], [5.39, 8.291, 22.02], [2.802, 6.541, 23.115], [2.802, 3.043, 23.118], [3.952, 8.291, 23.544], [7.206, 6.446, 19.46], [2.803, 10.04, 23.117], [6.795, 3.042, 21.537], [6.758, 1.292, 23.49], [4.444, 8.241, 18.346], [5.624, 1.398, 19.721], [1.233, 2.151, 14.645], [2.83, 5.763, 13.254], [5.931, 6.707, 17.832], [4.63, 1.088, 17.991], [7.103, 3.155, 14.722], [5.787, 9.852, 17.999], [8.214, 8.234, 19.567], [5.799, 10.32, 15.094], [9.444, 4.777, 19.039], [8.472, 10.049, 17.833], [7.624, 5.728, 15.845], [8.104, 3.576, 16.342], [2.978, 6.25, 15.091], [6.282, 1.496, 17.11], [7.376, 10.42, 16.118], [3.682, 1.11, 15.984], [1.152, 3.822, 12.63], [3.816, 9.954, 14.944], [8.875, 10.045, 15.061], [6.292, 6.955, 15.659], [9.156, 6.084, 16.448], [4.181, 8.074, 15.477], [2.411, 4.632, 15.868], [4.831, 5.611, 15.762]]}, "run_times": ["melt and quench of 2 cells with the learned potential PET-MAD, 64 runs (169 atoms): 2,091 to 5,476 s each on 4 vCPUs (AMD EPYC, Intel Xeon).", "r²SCAN relaxation, 128 runs (169 atoms): 141 to 1,250 s each on 16 vCPUs (AMD EPYC, Intel Xeon).", "HSE06 single point, 4 runs (169 atoms): 439 to 1,078 s each on 16 vCPUs (AMD EPYC, Intel Xeon)."]}